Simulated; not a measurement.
{"formula": "TaCoRuZn", "space_group": "F-43m", "property": "magnetic ground state among collinear orders", "method": {"name": "r²SCAN", "program": "dft", "known_error": "On metals of V to Ni other than oxides and halides in our tests, it told rightly whether a magnet has a net moment or is an antiferromagnet in 82 of 96, made strong magnets' net moments 14% too large on average, and gave moments to 13 of 22 that have no magnetic order. Its competing phases and elements may have used any of our builds. Put on one zero, their energies agreed within 0.13 meV per atom in nine of ten, but about one magnetic run in fifty ended in another state."}, "notes": ["The moments are spins alone, and a site's is that within a sphere whose radius is about 0.4 of its atom's shortest bond.", "The values with spin–orbit coupling rest on a further run, with no atom moved and the spins started along c. All the others leave it out.", "r²SCAN puts the magnetic metals Cr, Fe and Co too low in energy beside many of their compounds, so one that has been made can seem unstable, most of all where that element is among its competing phases.", "Plain r²SCAN's moments in the antiferromagnetic metals that we tested were about right where the measured ones are large, but 1 to 2 μB too high where those are about 2 μB or less. Plain r²SCAN also gives moments, small or large, to many metals that have no magnetic order."], "caution": "Some of these results are doubtful; see the notes after them.", "values": {"magnetic_order": "antiferromagnetic", "kind_of_order_is_decided_in_this_method": false, "net_moment_μB_per_formula_unit": 0.0, "site_moments_μB": {"Co": [0.55, -0.55], "Ru": [0.07, -0.07]}, "with_spin_orbit": {"sizes_of_spin_moments_μB": {"Co": 0.59}}, "without_it_on_the_same_k_points": {"sizes_of_spin_moments_μB": {"Co": 0.59}}, "list_of_orders": [{"order": "the ground state's order (spins opposed in 2/3 of the Co–Co pairs at 4.25 Å)", "energy_meV_per_magnetic_atom": -7.2}, {"order": "weak moments (0.1 μB on Co)", "energy_meV_per_magnetic_atom": 0}, {"order": "no moments", "energy_meV_per_magnetic_atom": 2.1}]}, "structure": {"cell": {"a": 6.011}, "sites": [["Ta", "4a", 0, 0, 0], ["Co", "4c", 0.25, 0.25, 0.25], ["Ru", "4d", 0.75, 0.75, 0.75], ["Zn", "4b", 0.5, 0.5, 0.5]], "relaxed_in": "r²SCAN", "starting_structure": "a calculated one from the Open Quantum Materials Database"}, "ground_state": {"method": "r²SCAN", "program": "dft", "energy_above_hull_meV_per_atom": 25}, "notes_on_the_results": {"notes": ["By their coarse meshes of k-points, the list's energies can be several meV off.", "The magnetic order is undecided, since the lowest states are too close to rank with confidence. The values are for one of them. Spins are opposed in 2/3 of the Co–Co pairs at 4.25 Å and in none at 6.01 Å. The spins form alternating (100) layers, 3.0 Å apart. Only some starts reach its moments, and DFT often gives such a metal moments that the real one lacks, so this one's may not be real.", "This is the lowest state found from five collinear starts. The list's distances and energies, per Co, are from rougher runs with fewer k-points, on the structure relaxed from parallel spins. With the full k-points, and relaxed only where that promised a gain, this state lies 3.7 meV per Co below the state without moments. Relaxing this order promised next to no gain, so its structure is the one to which the parallel start relaxed."]}}